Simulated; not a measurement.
{"formula": "Zr4AsN3", "space_group": "P6_3/mmc", "property": "band gap", "method": {"name": "HSE06, without phonons or spin–orbit coupling", "program": "dft", "known_error": "In our tests HSE06 closed several narrow gaps, of up to 0.3 eV, and an optical one of 0.75 eV. A zero can also be false where the real crystal has a lower symmetry."}, "notes": ["The calculation keeps the crystal's symmetry, so it could miss a gap that needs orbitals or charges to order, or atoms to pair."], "values": {"band_gap_eV": 0.0}, "structure": {"cell": {"a": 3.332, "c": 23.056}, "sites": [["Zr", "4e", 0, 0, 0.1664], ["Zr", "4f", "1/3", "2/3", 0.0583], ["As", "2c", "1/3", "2/3", 0.25], ["N", "2a", 0, 0, 0], ["N", "4f", "1/3", "2/3", 0.6114]], "relaxed_in": "r²SCAN", "starting_structure": "a calculated one from the Open Quantum Materials Database"}, "ground_state": {"method": "r²SCAN", "program": "dft", "energy_above_hull_meV_per_atom": 96, "band_gap_eV": 0.0, "magnetic_order": "none"}, "notes_on_the_results": {"notes": ["The valence and conduction bands overlap, by at least 0.65 eV."]}, "run_times": {"this_property": ["HSE06 single point with band energies (16 atoms, 128 k-points, bands at 11 k-points): 66 s on 16 vCPUs (AMD EPYC)."]}}